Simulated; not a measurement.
{"formula": "Y6SiAs2Se3", "space_group": "C2/m", "property": "Bader charges", "method": {"name": "r²SCAN, with Bader's analysis of the density", "program": "our DFT code", "known_error": "In our tests on over 100 crystals, our DFT code's and VASP's mean charges of an element differed by 0.01 e in the median, and by about 0.3 e at most, in perchlorates, where our DFT code's match a calculation with all the electrons."}, "notes": ["Sites are numbered by element in the order of the structure's list, and are given only where an element's atoms differ by 0.05 e or more.", "A Bader charge is not an oxidation state: in a salt it's usually smaller, and in an alloy it also counts how the atoms share the space.", "Our own script averages the atoms' charges, and gives any maximum of the density on a bond between two like atoms of a non-metal or metalloid to those atoms.", "Electrons between the atoms, as in an electride, count as an atom's unless the density has a maximum there."], "values": {"mean_charges_e": {"Y": 1.77, "Si": -2.17, "As": -1.94, "Se": -1.52}, "charges_of_unlike_sites_e": {"Y1": 1.76, "Y2": 1.8, "Y3": 1.74}, "mean_basin_volumes_Å3": {"Y": 15.9, "Si": 33.8, "As": 33.2, "Se": 32.9}}, "structure": {"cell": {"a": 17.926, "b": 4.1, "c": 8.243, "beta": 103.57}, "sites": [["Y", "4i", 0.1614, 0, 0.0878], ["Y", "4i", 0.1691, 0, 0.5762], ["Y", "4i", 0.4983, 0, 0.7616], ["Si", "2a", 0, 0, 0], ["As", "4i", 0.3328, 0, 0.6656], ["Se", "2c", 0, 0, 0.5], ["Se", "4i", 0.3319, 0, 0.1675]], "relaxed_in": "r²SCAN", "starting_structure": "a calculated one from the Alexandria database"}, "ground_state": {"method": "r²SCAN", "program": "our DFT code", "energy_above_hull_meV_per_atom": 6, "magnetic_order": "none"}, "run_times": {"this_property": ["Our DFT code, r²SCAN single point with Bader charges (12 atoms, 288 k-points): 17 s on 16 vCPUs (AMD EPYC)."]}}